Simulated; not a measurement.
{"formula": "Hf4Ga3Al", "space_group": "Pmm2", "property": "orbital make-up of the electronic states", "method": {"name": "r²SCAN, with Löwdin's projections of the states", "program": "our DFT code", "known_error": "In our tests on 61 crystals, our DFT code and VASP agreed within 0.05 eV on a centre and 1 point on a share nine times in ten, but another choice of orbitals often changes a share by 10 to 60% of itself, and typically moves a centre by 0.1 eV, or by 0.3 for an early metal's d and 0.7 for a metal's p."}, "notes": ["Our DFT code projects the states on free atoms' orbitals, made orthogonal by Löwdin's method, and our own script averages over energy, so counts and shares are approximate.", "A shell's centre is the mean energy of the middle 80% of its filled states, over all its element's atoms, and its marks are the means around their 10% and 90% points. Its count includes its share of the bonds, so a formally empty shell has one too.", "Energies are from the Fermi level, and states are counted down to −17 eV. A shell may have gaps between its marks, so its centre is a mean and needn't be a level. Weight in a distant band can pull a mark far out, and the centre too.", "Densities of states are of both spins, and are converged to about 5%, except beside narrow peaks and in dips. Those at the Fermi level are averaged over about 0.1 eV, so beside a steep edge they take in its tail.", "The rest of the states lies in shells that aren't named, such as most elements' outer s, or in no orbital, as between the atoms. Most metals' empty p shells aren't projected on, so their neighbours' counts and shares take in part of that weight.", "These states are calculated without spin–orbit coupling, which would split Hf 5d."], "values": {"filled_shells": {"Hf 5d": {"electrons_per_atom": 3.0, "centre_eV": -1.78, "lower_mark_eV": -5.5, "upper_mark_eV": -0.3}, "Ga 4s": {"electrons_per_atom": 1.0, "centre_eV": -6.94, "lower_mark_eV": -9.3, "upper_mark_eV": -3.2}, "Ga 4p": {"electrons_per_atom": 2.5, "centre_eV": -2.75, "lower_mark_eV": -6.7, "upper_mark_eV": -0.9}, "Al 3p": {"electrons_per_atom": 2.3, "centre_eV": -2.7, "lower_mark_eV": -7.1, "upper_mark_eV": -0.8}}, "states_at_the_fermi_level_per_eV_per_atom": 0.48, "mean_states_per_eV_per_atom_in_ranges_from_the_fermi_level": {"−1.5 to 0 eV": 0.79, "−0.3 to 0 eV": 0.52, "0 to 0.3 eV": 0.5, "0 to 1.5 eV": 0.37}, "shares_at_the_fermi_level_percent": {"Hf 5d": 83, "Ga 4p": 9, "Al 3p": 4, "the rest": 3}, "states_at_the_fermi_level_per_eV_per_atom_of_its_element": {"Hf 5d": 0.8, "Ga 4s": 0.004, "Ga 4p": 0.12, "Al 3p": 0.15}}, "structure": {"cell": {"a": 3.793, "b": 3.893, "c": 10.103}, "sites": [["Hf", "1a", 0, 0, 0], ["Hf", "1b", 0, 0.5, 0.4977], ["Hf", "1c", 0.5, 0, 0.7098], ["Hf", "1d", 0.5, 0.5, 0.2112], ["Ga", "1a", 0, 0, 0.2747], ["Ga", "1b", 0, 0.5, 0.7721], ["Ga", "1c", 0.5, 0, 0.4363], ["Al", "1d", 0.5, 0.5, 0.9329]], "relaxed_in": "r²SCAN", "starting_structure": "a calculated one from the Alexandria database"}, "ground_state": {"method": "r²SCAN", "program": "our DFT code", "energy_above_hull_meV_per_atom": 22, "magnetic_order": "none"}, "notes_on_the_results": {"notes": ["Within 1.5 eV of the Fermi level the density of states, per eV and atom and averaged over about 0.1 eV, is highest (1.13) at −1.40 eV. It stays above half of that from −1.93 to −0.33 eV, which reaches beyond those 1.5 eV. Within 1.5 eV of the Fermi level it is lowest (0.19) at +1.25 eV."]}, "run_times": {"this_property": ["Our DFT code, r²SCAN single point with density of states (8 atoms, 324 k-points, 2,023-point k-mesh for the density of states): 51 s on 16 vCPUs (AMD EPYC)."]}}